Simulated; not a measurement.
{"formula": "Re3B", "space_group": "Cmcm", "property": "relaxed structure and ground state", "method": {"name": "revPBE+D3", "program": "dft", "in_general": "The crystal is relaxed with density functional theory in a plane-wave PAW code, using revPBE+D3, with spin. That is revPBE, a GGA functional, with the D3(BJ) correction for dispersion forces. DFT starts from a learned potential's guess (PET-MAD or PET-OMat) where that lies near the starting structure, and from the starting structure too where the guess goes far. A few collinear magnetic orders are tried wherever a moment survives, and the relaxation keeps the starting symmetry unless such an order lowers it. All this is at 0 K, for perfectly ordered crystals, without zero-point energy, spin–orbit coupling or a Hubbard U.", "caveats": ["This is the usual orthorhombic Re₃B. A monoclinic form has been made under high pressure, of which we have no coordinates."]}, "structure": {"cell": {"a": 2.877, "b": 9.314, "c": 7.26}, "sites": [["Re", "4c", 0, 0.0752, 0.25], ["Re", "8f", 0, 0.3667, 0.0645], ["B", "4c", 0, 0.7544, 0.25]], "relaxed_in": "revPBE+D3", "starting_structure": "a measured one from the Crystallography Open Database", "before_relaxation": {"space_group": "Cmcm", "cell": {"a": 2.89, "b": 9.313, "c": 7.258}, "sites": [["Re", "4c", 0, 0.0738, 0.25], ["Re", "8f", 0, 0.3655, 0.062], ["B", "4c", 0, 0.756, 0.25]]}}, "values": {"volume_Å3_per_atom": 12.16, "density_g_per_cm3": 19.45, "formation_energy_eV_per_atom": -0.252, "band_gap_eV": 0.0, "magnetic_order": "none"}, "measured": ["Measured at an unlisted temperature: a = 2.890 Å, b = 9.313 Å and c = 7.258 Å (Acta Chemica Scandinavica, 1960; COD 1511311). The relaxed volume is 0.4% smaller. In the measured cell, the relaxed fractional coordinates put every atom within 0.03 Å of its measured place."], "notes_on_the_results": {"notes": ["Relaxed Re₃B: space group Cmcm, 8 atoms in the primitive cell, 12.16 Å³ per atom, 19.45 g/cm³", "Neighbours: Re1 has 2 B at 2.20 Å (82° apart) and 12 Re at 2.75 to 3.03 Å. Re2 has 3 B (2 at 2.23 and 1 at 2.55 Å, the nearest two 80° apart) and 11 Re at 2.65 to 3.03 Å. B has 8 Re (2 at 2.20, 4 at 2.23 and 2 at 2.55 Å).", "Formation energy: −0.252 eV per atom, from hcp Re (space group P6_3/mmc) and α-rhombohedral B (space group R-3m).", "Magnetism: no moments. No lower state came from starting with parallel spins.", "Band gap (revPBE+D3): none, so it is a metal. The density of states at the Fermi level, averaged over about 0.1 eV, is 0.56 per eV per atom."]}, "run_times": {"this_calculation": ["revPBE+D3 single point, 5 runs (8 atoms): from 7 s (320 k-points, light settings) to 16 s (960 k-points) on 4 vCPUs (Intel Xeon), summing to 52 s.", "revPBE+D3 relaxation (8 atoms, 432 k-points, 6 steps): 17 s on 4 vCPUs (Intel Xeon).", "revPBE+D3 relaxation (8 atoms, 960 k-points, 5 steps): 6 s on 16 vCPUs (AMD EPYC).", "revPBE+D3 single point with band energies (8 atoms, 432 k-points, bands at 396 k-points): 17 s on 4 vCPUs (Intel Xeon).", "s-dftd3, D3 dispersion energies at several volumes (8 atoms): 1 s on 4 vCPUs (AMD EPYC).", "Together these used 7.4 vCPU-minutes."]}}